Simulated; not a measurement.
{"material": "A free film of rock salt (Fm-3m) MgO with (110) faces, 10 layers of cations thick, in a 2×2 cell, at its crystal's own lattice, with 2 × (O replaced by 2 F) on each face of the cell", "series": ["A free film of rock salt (Fm-3m) MgO with (110) faces, 10 layers of cations thick, in a 2×2 cell, at its crystal's own lattice, with both faces ended alike. What changes is the ending.", "A free film of rock salt (Fm-3m) MgO with (110) faces, 10 layers of cations thick, in a 2×2 cell, at its crystal's own lattice, with n × (O replaced by 2 F) on each face of the cell. What changes is the number n."], "method": "Plane-wave PAW DFT in VASP 6.6.1, with static nuclei and a 600 eV cutoff, on a neutral periodic film of Mg40O36F8 with 14 Å of vacuum and a dipole correction. It was cut from the crystal's r²SCAN+rVV10 structure (indexed on a cell of 4.187, 4.187 and 4.187 Å at 90.0°, 90.0° and 90.0°), with a face of 5.921 × 8.374 Å at 90.0°. Energies are on a 3×1 k-mesh that is shifted off Γ. Levels are on a 3×2 one with Γ, which can miss a band's edge, and so are HSE06's energies, as differences from r²SCAN+rVV10's. One-shot HSE06 is HSE06's energy and levels on r²SCAN+rVV10's orbitals, without self-consistency. There is no vibrational energy, substrate or electrode. The learned potential PET-MAD, with an electrostatic term of ours, relaxed 519 arrangements of a face on 1 cut of the crystal, with the inside held, and then 48 whole films. With its steps, r²SCAN+rVV10 relaxed 3 structures, and this is the lowest that keeps the phase. The others ended +0.04 and +0.09 eV from it. No larger cell was searched, and no other phase unless the film fell into it. Its cations were cut only as they can be in the face's smallest cell. Every atom was free, with no symmetry. The other functionals' values are single points on that structure and on its crystal's. By our own marks, a film keeps its phase if at most a twentieth of its middle layers' bonds break, as few are new, and as vectors they lie within 0.35 Å of the crystal's on average. A bond that moves by over 1.2 Å counts as broken.", "known_errors": ["We have no measured energy for this sort of ending.", "The crystals' ionisation energies in HSE06, one-shot or self-consistent, against 9 from photoemission on oxides and GaN: 7% off on average (our mark is 10%), and 3 are too large in size; the changes between them are 71% off (mark 50%), and 24 of 27 go the right way. This missed our marks.", "A search with twice the effort, from another seed, found a lower form, by over 0.02 J/m², in 3 of 34 films with an ending or moved ions that keep their phase. The largest gain was 0.09 J/m², or 8% of their mean surface energy.", "The records give the forms so found, but a film with no such start may have missed as much.", "In PBEsol, Quantum ESPRESSO's energies for each area differ from VASP's by 1.1% on average, in 82 of our bare films.", "On average over the 12 of our bare MgO films that had both, one-shot HSE06 differs from self-consistent HSE06 by 0.3% in the energy for each area, +0.18 eV (+3.1%) in the ionisation energy and +0.05 eV (+1.3%) in the gap."], "thickness_at_the_crystal's_density_nm": 1.48, "r²SCAN+rVV10_phase": "Of the 144 bonds that its middle has as cut, it has broken 0, and it has made 0 new. As vectors they lie 0.02 Å from the crystal's. The coordination there is 6.0. So it keeps its phase.", "energies": {"about": "The film's energy over that of its crystal and the gases, for the area of its two faces, so it's their mean. The cell takes up 8 HF and gives off 4 H2O, as free molecules at 0 K.", "surface_energy_J_per_m2": {"r²SCAN+rVV10": 0.225, "r²SCAN": 0.063, "PBEsol": 0.135, "LDA": 0.152, "one-shot HSE06": 0.043, "spread_as_percent_of_the_main_value": 81}, "the_compound's_usual_phase": "rock salt (Fm-3m)", "the_film's_energy_over_that_phase's_crystal_and_the_gases_meV_per_cation": {"r²SCAN+rVV10": 34.7, "r²SCAN": 9.8, "PBEsol": 21.0, "LDA": 23.5, "one-shot HSE06": 6.6}, "coverage": "4.03 × (O replaced by 2 F) per nm²", "energy_of_the_change_from_the_bare_film_eV": {"for": "each (O replaced by 2 F)", "r²SCAN+rVV10": -3.836, "r²SCAN": -3.799, "PBEsol": -3.449, "LDA": -3.712, "one-shot HSE06": -3.663, "methods_agree_on_the_sign": "yes"}}, "r²SCAN+rVV10_stress": {"about": "The film's stress beyond its crystal's, as the mean of its two faces. It's positive where a face would shrink, and x is along the cell's first axis.", "surface_stress_N_per_m": {"xx": -2.53, "yy": 1.11, "xy": -0.34}}, "levels_eV": {"the_top's_vacuum_over_the_bottom's": {"r²SCAN+rVV10": 0.0, "r²SCAN": 0.0, "PBEsol": 0.0, "LDA": 0.0}, "about_the_edges": "Against the vacuum beside each face. The film's own edges are its last filled and first empty levels, wherever in the film they lie. The crystal's edges are those of the bulk, placed by the mean potential at the middle layers' cations, so they leave out surface states and confinement.", "the_film's_own_edges": {"r²SCAN+rVV10": {"top": {"ionisation_energy": 7.31, "electron_affinity": 2.78}, "bottom": {"ionisation_energy": 7.31, "electron_affinity": 2.78}, "gap": 4.53}, "one-shot HSE06": {"top": {"ionisation_energy": 8.17, "electron_affinity": 2.63}, "bottom": {"ionisation_energy": 8.17, "electron_affinity": 2.63}, "gap": 5.54}}, "the_crystal's_edges": {"r²SCAN+rVV10": {"top": {"ionisation_energy": 7.67, "electron_affinity": 1.92}, "bottom": {"ionisation_energy": 7.67, "electron_affinity": 1.92}, "gap": 5.75}, "one-shot HSE06": {"top": {"ionisation_energy": 8.45, "electron_affinity": 1.85}, "bottom": {"ionisation_energy": 8.45, "electron_affinity": 1.85}, "gap": 6.6}}, "change_in_the_crystal's_ionisation_energy_from_the_bare_film_as_the_faces'_mean": {"r²SCAN+rVV10": 1.86, "one-shot HSE06": 1.86, "methods_agree_on_the_sign": "yes"}}, "r²SCAN+rVV10_structure": {"about": "Coordinations are Hoppe's effective ones, with their weighted bond lengths. An anion's charge is Bader's, with its hydrogens'. A face's anions are those down to 1.2 Å under its outer layer of cations.", "space_group_within_0.05_A": "P2/c", "its_cut_leaves_two_like_faces": true, "the_crystal": {"coordination": 6.0, "bond_A": 2.093, "bader_charge_e": 1.67, "anions": ["4 O on 6 cations at 2.09 Å, -1.67 e"]}, "layers_of_cations_from_the_top": {"coordination": [4.3, 5.9, 5.9, 6.0, 6.0, 6.0, 6.0, 5.9, 5.9, 4.3], "bond_A": [1.993, 2.054, 2.099, 2.091, 2.094, 2.094, 2.091, 2.099, 2.054, 1.993], "bader_charge_e": [1.68, 1.67, 1.67, 1.67, 1.67, 1.67, 1.67, 1.67, 1.67, 1.69]}, "spacings_between_them_A": [1.496, 1.473, 1.489, 1.475, 1.486, 1.475, 1.489, 1.473, 1.496], "their_changes_from_the_crystal's_percent": [1.1, -0.5, 0.6, -0.3, 0.4, -0.3, 0.6, -0.5, 1.1], "each_face's_anions_and_any_foreign_ones_inside": {"top": ["2 F on 2 cations at 1.88 Å, -0.86 e", "2 F on 4 cations at 2.14 Å, -0.90 e", "2 O on 4 cations at 1.95 Å, -1.61 e"], "bottom": ["2 F on 2 cations at 1.88 Å, -0.86 e", "2 F on 4 cations at 2.14 Å, -0.90 e", "2 O on 4 cations at 1.95 Å, -1.61 e"]}, "cell_A": [[5.921, 0.0, 0.0], [0.0, 8.374, 0.0], [0.0, 0.0, 29.9]], "fractional_positions": {"F": "0.2466 0.0006 0.7660; 0.7466 0.5006 0.7660; 0.4966 0.7507 0.7177; 0.9966 0.2507 0.7177; 0.2460 0.5006 0.2823; 0.7460 0.0006 0.2823; 0.9956 0.7503 0.2340; 0.4956 0.2503 0.2340", "Mg": "0.0146 0.9805 0.7233; 0.5146 0.4805 0.7233; 0.4786 0.0202 0.7233; 0.9786 0.5202 0.7233; 0.7514 0.7522 0.6733; 0.2514 0.2522 0.6733; 0.7418 0.2486 0.6733; 0.2418 0.7486 0.6732; 0.4980 0.5004 0.6240; 0.9980 0.0004 0.6240; 0.4952 0.0003 0.6240; 0.9952 0.5003 0.6240; 0.2465 0.7506 0.5742; 0.7465 0.2506 0.5742; 0.2470 0.2501 0.5742; 0.7470 0.7501 0.5742; 0.9970 0.0001 0.5249; 0.9965 0.5006 0.5249; 0.4970 0.5001 0.5249; 0.4965 0.0006 0.5249; 0.7470 0.7501 0.4752; 0.2470 0.2501 0.4752; 0.7464 0.2505 0.4752; 0.2464 0.7505 0.4752; 0.4968 0.5000 0.4258; 0.9968 0.0000 0.4258; 0.4963 0.0005 0.4258; 0.9963 0.5005 0.4258; 0.2477 0.2503 0.3760; 0.7477 0.7503 0.3760; 0.2449 0.7502 0.3760; 0.7449 0.2502 0.3760; 0.5009 0.5021 0.3268; 0.0009 0.0021 0.3267; 0.4913 0.9984 0.3267; 0.9913 0.4984 0.3267; 0.7640 0.7303 0.2767; 0.2640 0.2303 0.2767; 0.7278 0.2701 0.2767; 0.2279 0.7701 0.2767", "O": "0.4966 0.2504 0.7176; 0.9966 0.7504 0.7176; 0.2467 0.5004 0.6771; 0.7467 0.0004 0.6771; 0.7466 0.5004 0.6725; 0.2466 0.0004 0.6725; 0.4966 0.7504 0.6242; 0.9966 0.2504 0.6242; 0.4966 0.2504 0.6224; 0.9966 0.7504 0.6224; 0.2467 0.5004 0.5749; 0.7467 0.0004 0.5749; 0.2467 0.0004 0.5742; 0.7467 0.5004 0.5742; 0.4967 0.7503 0.5247; 0.9967 0.2503 0.5247; 0.9967 0.7503 0.5245; 0.4967 0.2503 0.5245; 0.7467 0.5003 0.4755; 0.2467 0.0003 0.4755; 0.2467 0.5003 0.4753; 0.7467 0.0003 0.4753; 0.4965 0.2503 0.4259; 0.9965 0.7503 0.4259; 0.4965 0.7503 0.4251; 0.9965 0.2503 0.4251; 0.7463 0.5003 0.3776; 0.2463 0.0003 0.3776; 0.2463 0.5003 0.3758; 0.7463 0.0003 0.3758; 0.9961 0.7503 0.3275; 0.4961 0.2503 0.3275; 0.4962 0.7503 0.3229; 0.9962 0.2503 0.3229; 0.2461 0.0002 0.2824; 0.7461 0.5002 0.2824"}}, "run_times": ["a search of the faces with the learned potential PET-MAD, 5 runs (20 to 84 atoms): 69 to 254 s each on 16 vCPUs (AMD EPYC, Intel Xeon).", "relaxations with the learned potential PET-MAD (84 atoms): 26 s on 8 vCPUs (Intel Xeon).", "a film's PBEsol single point in Quantum ESPRESSO (20 atoms): 116 s on 16 vCPUs (AMD EPYC).", "a crystal's PBEsol single point in Quantum ESPRESSO (2 atoms): 17 s on 8 vCPUs (AMD EPYC)."]}